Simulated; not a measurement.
{"formula": "Zr2Se2S", "space_group": "Immm", "property": "plasma frequency and Fermi velocity", "method": {"name": "r²SCAN", "program": "The DFT code and BoltzTraP2 26.3.1", "known_error": "In our tests on 28 metals, its plasma frequencies missed the measured ones by 13% in the median and were mostly too high, most of all in the magnets Fe and FeSn, at 1.7 and 2.6 times the measured."}, "notes": ["BoltzTraP2 interpolated the bands from 290 irreducible k-points. The sums over the Fermi surface are at 300 K, without spin–orbit coupling. The plasma frequency is Drude's, unscreened. All electrons are taken to have one mean free path λ, which isn't calculated. Correlations that make electrons heavier are left out."], "values": {"plasma_frequency_eV": 4.52, "rms_fermi_velocity_1e5_m_per_s": 6.39, "resistivity_times_mean_free_path_1e-16_ohm_m2": 15.9, "lowest_plasma_frequency_eV": 3.42, "highest_plasma_frequency_eV": 4.98, "resistivity_times_mean_free_path_along_best_axis_1e-16_ohm_m2": 13.0, "resistivity_times_mean_free_path_along_worst_axis_1e-16_ohm_m2": 24.8}, "structure": {"cell": {"a": 3.695, "b": 5.389, "c": 11.14}, "sites": [["Zr", "4i", 0, 0, 0.1577], ["Se", "4j", 0.5, 0, 0.3418], ["S", "2b", 0, 0.5, 0.5]], "relaxed_in": "r²SCAN", "starting_structure": "a calculated one from the Alexandria database"}, "ground_state": {"method": "r²SCAN", "program": "dft", "energy_above_hull_meV_per_atom": 41, "magnetic_order": "none"}, "notes_on_the_results": {"notes": ["The plasma frequency is 4.98 eV along a, 4.97 along b and 3.42 along c, with a root mean square of 4.52. On their own k-mesh, these sums have 0.42 states per eV and atom at the Fermi level.", "The resistivity times λ is 13.0 × 10⁻¹⁶ Ω m² along a, 14.0 along b and 24.8 along c, with a harmonic mean of 15.9."]}, "run_times": {"this_property": ["r²SCAN single point with band energies, 3 runs (5 atoms, 432 k-points): from 13 s (bands at 112 k-points) to 31 s (bands at 290 k-points) on 4 vCPUs, summing to 71 s.", "BoltzTraP2, band interpolation and Boltzmann transport, 2 runs (5 atoms, 3 bands): 5 s (112 irreducible k-points) and 6 s (290 irreducible k-points) on 4 vCPUs (AMD EPYC).", "Together these used 5.5 vCPU-minutes."]}}